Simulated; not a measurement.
{"formula": "SrCa2AsCl3", "space_group": "P4/mmm", "property": "spin–orbit splittings at the band edges", "method": {"name": "r²SCAN with spin–orbit coupling", "program": "dft", "known_error": "In our tests on 11 semiconductors with no atom heavier than tellurium, r²SCAN's split-off energies were typically 5% under the measured ones (in Carrier and Wei, arXiv:cond-mat/0403409), while its gaps are usually too narrow, and its spin splittings have had only one test against measurement (Sakano et al., arXiv:1205.3005)."}, "notes": ["The bands, and so the gap, were made self-consistent with spin–orbit coupling, with no atom moved.", "The crystal has an inversion, which with time reversal keeps every level twofold, so no band's spins are split.", "The remaining notes are on the crystal's structure and ground state.", "The gap in r²SCAN+rVV10 is typically 20 to 30% too narrow, by our tests."], "structure": {"cell": {"a": 5.788, "c": 5.952}, "sites": [["Sr", "1a", 0, 0, 0], ["Ca", "2e", 0, 0.5, 0.5], ["As", "1b", 0, 0, 0.5], ["Cl", "1d", 0.5, 0.5, 0.5], ["Cl", "2f", 0, 0.5, 0]], "relaxed_in": "r²SCAN+rVV10", "starting_structure": "a calculated one from the Open Quantum Materials Database"}, "values": {"r²SCAN_gap_without_the_coupling_eV": 1.81, "r²SCAN_gap_with_the_coupling_eV": 1.79, "valence_top_at": "Γ", "conduction_bottom_at": "Γ", "valence_spin_splitting_meV": 0, "valence_spin_splitting_coefficient_α_eV_Å": 0, "conduction_spin_splitting_meV": 0, "conduction_spin_splitting_coefficient_α_eV_Å": 0}, "ground_state": {"method": "r²SCAN+rVV10", "program": "dft", "energy_above_hull_meV_per_atom": 41, "magnetic_order": "none"}, "notes_on_the_results": {"notes": ["Without the coupling, the conduction edge at Γ has three levels within 15 meV. With it, the second pair of levels there lies 13 meV higher than the first, and the third 17 meV higher. The closest fit to one threefold level has a split-off energy of 4.7 meV. That doesn't count as a value, since unrelated levels can fit so small an energy by chance.", "Without the coupling, the valence edge isn't a threefold level that lies clear of the other bands, so it gets no split-off energy."]}, "run_times": {"this_property": ["r²SCAN single point, 2 runs (7 atoms): 10 s (200 k-points) and 11 s (48 k-points) on 4 vCPUs (Intel Xeon).", "r²SCAN single point with band energies, 2 runs (7 atoms, 48 k-points): 11 s (bands at 3 k-points) and 21 s (bands at 54 k-points) on 4 vCPUs (Intel Xeon).", "r²SCAN+SOC single point with band energies (7 atoms, 48 k-points, with a search for the band edges over many further k-points): 33 s on 16 vCPUs (Intel Xeon).", "Together these used 12 vCPU-minutes."]}}